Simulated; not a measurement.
{"material": "amorphous La₄₁Ti₃₂Hf₂₇ oxide", "nominal_atomic_percent": {"Hf": 9.66, "La": 14.67, "O": 64.22, "Ti": 11.45}, "how_its_cells_were_made": "The learned potential PET-MAD-S 1.6 cooled 6 melts of about 100 atoms (starting temperature 4000 to 4400 K) at 89 to 98 K/ps, with its pressure corrected to DFT's, to 45% of their starting temperature, and then to 300 K in a few ps. VASP, in r²SCAN+rVV10 without spin, then relaxed each glass's atoms and volume at 0 K. Springs kept the hot anions from pairing. So fast a quench leaves more disorder than a real glass has, and the composition may really crystallise or unmix.", "cell": "Number 3 of 6. One cell's values scatter about the glass's.", "atoms_in_the_cell": {"Hf": 10, "La": 16, "O": 66, "Ti": 11}, "structure": {"method": "A learned potential's quench, last relaxed in r²SCAN+rVV10 by our DFT code.", "cubic_cell_side_angstrom": 11.275, "positions_angstrom": {"Hf": [[7.89, 5.41, 2.62], [10.21, 6.89, 0.46], [0.81, 0.67, 7.24], [2.31, 0.98, 10.06], [10.06, 1.19, 4.84], [5.7, 1.52, 8.17], [3.56, 6.94, 9.87], [7.07, 2.98, 5.55], [1.7, 1.95, 2.2], [8.35, 10.05, 3.81]], "La": [[6.36, 11.12, 11.23], [8.97, 6.48, 6.58], [6.22, 7.47, 0.63], [0.82, 8.95, 9.1], [5.48, 5.46, 7.37], [8.38, 2.13, 1.73], [2.21, 6.01, 1.6], [10.94, 4.32, 3.8], [0.05, 3.55, 10.99], [10.51, 10.69, 0.86], [1.92, 6.72, 6.2], [5.02, 10.91, 3.33], [9.05, 1.38, 8.95], [1.48, 9.87, 4.36], [3.51, 2.37, 5.6], [4.94, 3.68, 11.04]], "O": [[11.1, 10.82, 5.69], [8.48, 7.12, 1.63], [6.63, 4.65, 9.28], [2.3, 10.98, 8.35], [8.71, 0.38, 11.13], [7.14, 10.73, 2.32], [10.6, 10.75, 8.17], [6.2, 10.88, 8.83], [5.4, 3.12, 6.94], [7.03, 3.65, 3.23], [0.51, 1.66, 9.31], [9.09, 6.06, 10.28], [9.01, 2.85, 4.68], [1.37, 10.68, 10.95], [1.04, 4.38, 8.84], [7.08, 4.87, 0.65], [2.59, 8.31, 11.09], [9.49, 4.28, 1.99], [4.36, 4.38, 2.24], [3.95, 9.63, 4.98], [9.14, 8.51, 5.12], [1.63, 2.59, 7.09], [2.79, 6.09, 3.83], [7.41, 4.84, 6.16], [3.9, 11.2, 10.88], [0.45, 7.71, 4.62], [2.34, 10.79, 2.21], [1.28, 3.9, 2.14], [10.06, 9.24, 2.8], [0.57, 5.82, 11.22], [11.16, 6.65, 2.33], [10.65, 8.6, 10.98], [3.53, 1.91, 3.22], [3.13, 4.68, 6.78], [11.12, 5.0, 6.23], [3.78, 4.96, 9.34], [11.23, 1.63, 1.19], [4.51, 0.57, 6.83], [0.53, 1.95, 3.96], [6.75, 7.59, 6.93], [9.18, 6.02, 4.15], [4.89, 9.23, 7.33], [8.62, 11.11, 5.46], [2.19, 7.16, 8.47], [5.83, 1.69, 4.44], [5.8, 1.95, 1.51], [3.67, 2.29, 9.0], [2.0, 9.06, 6.58], [4.7, 9.39, 1.35], [2.45, 2.39, 0.25], [8.2, 9.51, 7.78], [6.07, 6.43, 2.97], [8.99, 3.04, 10.83], [4.63, 6.86, 5.44], [6.33, 1.97, 10.03], [5.02, 4.17, 4.71], [5.29, 7.54, 9.3], [10.49, 1.95, 6.8], [10.55, 8.17, 7.36], [7.07, 8.99, 10.36], [6.53, 9.31, 4.49], [2.25, 0.31, 5.75], [4.25, 6.16, 0.35], [9.49, 0.45, 3.05], [7.49, 1.78, 7.21], [9.66, 3.88, 8.48]], "Ti": [[3.04, 9.96, 0.63], [10.23, 7.61, 3.66], [3.44, 10.31, 6.77], [4.6, 5.67, 3.84], [5.53, 8.44, 5.75], [8.07, 4.58, 10.33], [6.56, 9.08, 8.59], [11.12, 3.67, 7.5], [2.68, 3.82, 8.3], [9.69, 9.69, 6.79], [5.25, 2.92, 2.96]]}}, "density": {"method": "The volume that VASP's r²SCAN+rVV10 gave after the learned potential's quench.", "known_error": "It was 4% from the measured density (root mean square) in 45 oxide glasses and dense films.", "g_per_cm3": 6.48}, "thermal_conductivity": {"method": "Calculated by the harmonic theory of Allen and Feldman, in r²SCAN+rVV10 without spin, by our plane-wave PAW DFT code. That relaxed the cell's atoms again at its volume, to 0.003 eV/Å, and found its force constants by perturbation theory, at 500 eV and Γ. They were interpolated to 4×4×4 wavevectors, with the long-ranged forces of the Born charges. A mode's diffusivity sums its couplings to the others by the heat flux, and we gave that sum's delta function a Gaussian's standard deviation of 0.98 meV, which is four spacings of the lower half of the modes. The modes have Bose–Einstein statistics, and the structure is frozen at every temperature. Anharmonicity, the long free paths of sound waves, any electrons' heat and a film's interfaces are left out.", "known_error": "It usually reads low, and it failed its check on films. For about 55 bulk oxide glasses at room temperature, it gave a median 0.8 of the measured value, and 0.65 to 1.1 for eight in ten. About a quarter of those were measured as diffusivities, which we multiplied by our own heat capacities. For 19 oxide and nitride films the median was 0.8 too, but that range was 0.5 to 1.6, and it predicted the changes between one laboratory's films no better than assuming none. In–Zn and In–Ga–Zn oxides read 0.45 to 0.75, and no oxide of Hf or Zr could be checked. Other temperatures are nearly unchecked, and the cold values can be much lower still, as Si₃N₄'s was at 100 K.", "at_300_k_w_per_m_k": 0.767, "along_x_y_and_z_at_300_k_w_per_m_k": [0.79, 0.782, 0.728], "by_temperature_w_per_m_k": {"100 K": 0.39, "150 K": 0.533, "200 K": 0.638, "250 K": 0.713, "300 K": 0.767, "400 K": 0.833, "500 K": 0.869, "600 K": 0.891}}, "dielectric_response": {"method": "Perturbation theory in r²SCAN+rVV10 by our DFT code, on a shifted 2×2×2 mesh, with the ions' part from the harmonic modes at Γ. One soft mode can dominate that part in a cell.", "known_error": "These weren't themselves checked against measurements. In 356 oxide cells both constants were a median 2% above those of a method in VASP, whose static constant erred by about 25% against measured oxides. That one was 1.6 to 1.8 times too high for five of nine films with much La or Zr, and only 0.4 to 0.6 of the four highest measured constants, those of Nb₂O₅, SrTa₂O₆, LaLuO₃ and a bismuth borate.", "electronic_dielectric_constant": 4.47, "static_dielectric_constant": 25.4, "mean_born_charges_e": {"Hf": 4.9, "La": 4.27, "O": -2.55, "Ti": 4.6}}, "run_times": ["r²SCAN+rVV10 relaxation, perturbation theory with a field and Allen–Feldman sums in our DFT code (103 atoms): 772 s on 16 vCPUs (AMD EPYC)."]}